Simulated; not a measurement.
{"formula": "Th7Rh3", "space_group": "P6_3mc", "property": "relaxed structure and ground state", "method": {"name": "rVV10", "program": "VASP 6.6.1", "in_general": "The crystal is relaxed with density functional theory in VASP, a plane-wave PAW code, using rVV10, a nonlocal van der Waals functional, with spin. DFT starts from a learned potential's guess (PET-MAD or PET-OMat) where that lies near the starting structure, and from the starting structure too where the guess goes far. A few collinear magnetic orders are tried wherever a moment survives, and the relaxation keeps the starting symmetry unless such an order lowers it. All this is at 0 K, for perfectly ordered crystals, without zero-point energy, spin–orbit coupling or a Hubbard U. VASP gives the energies, forces and stresses, and our own optimiser moves the atoms and the cell, with the stress corrected for the finite cutoff."}, "notes": ["Thorium has no stable isotope, so this crystal is radioactive."], "structure": {"cell": {"a": 10.166, "c": 6.385}, "sites": [["Th", "2b", "1/3", "2/3", 0], ["Th", "6c", 0.1276, 0.8724, 0.179], ["Th", "6c", 0.4571, 0.5429, 0.4767], ["Rh", "6c", 0.1864, 0.8136, 0.7366]], "relaxed_in": "rVV10", "starting_structure": "a measured one from the Crystallography Open Database", "before_relaxation": {"space_group": "P6_3mc", "cell": {"a": 10.028, "c": 6.293}, "sites": [["Th", "2b", "1/3", "2/3", 0], ["Th", "6c", 0.126, 0.874, 0.19], ["Th", "6c", 0.456, 0.544, 0.47], ["Rh", "6c", 0.185, 0.815, 0.75]]}}, "values": {"volume_Å3_per_atom": 28.57, "density_g_per_cm3": 11.23, "formation_energy_eV_per_atom": -0.568, "band_gap_eV": 0.0, "magnetic_order": "none"}, "measured": ["Measured at an unlisted temperature: a = 10.028 Å and c = 6.293 Å (Ferro and Rambaldi, Acta Crystallographica 14, 1094, 1961; COD 2310902). The relaxed volume is 4.3% larger. In the measured cell, the relaxed fractional coordinates put every atom within 0.08 Å of its measured place."], "notes_on_the_results": {"notes": ["Relaxed Th₇Rh₃: space group P6_3mc, 20 atoms in the primitive cell, 28.57 Å³ per atom, 11.23 g/cm³", "Neighbours: Th1 has 3 Rh at 3.09 Å and 12 Th at 3.69 to 3.99 Å. Th2 has 4 Rh (2 at 2.93, 1 at 3.01 and 1 at 3.71 Å) and 11 Th at 3.69 to 3.90 Å. Th3 has 4 Rh (2 at 2.93 and 2 at 3.62 Å, the nearest two 100° apart) and 11 Th at 3.53 to 3.99 Å. Rh has 9 Th (6 at 2.93 to 3.09 and 3 at 3.62 to 3.71 Å).", "Formation energy: −0.568 eV per atom, from fcc Th (space group Fm-3m) and fcc Rh (space group Fm-3m).", "Magnetism: no moments. No lower state came from starting with parallel spins.", "Band gap (rVV10): none, so it is a metal. The density of states at the Fermi level, averaged over about 0.1 eV, is 1.19 per eV per atom."]}, "run_times": {"this_calculation": ["VASP, rVV10 single point, 4 runs (20 atoms): from 3.1 min (12 k-points, spin-polarised, light settings) to 14 min (112 k-points) on 32 vCPUs, summing to 27 min.", "The learned potential PET-OMat, finite-difference Hessian to precondition DFT's relaxation (20 atoms): 11 s on 4 vCPUs (AMD EPYC).", "VASP, rVV10 relaxation (20 atoms, 45 k-points, 6 steps): 27 min on 32 vCPUs (AMD EPYC).", "VASP, rVV10 single point with band energies (20 atoms, 96 k-points, bands at 52 k-points): 22 min on 32 vCPUs (Intel Xeon).", "Together these used 41 vCPU-hours."]}}